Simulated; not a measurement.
{"material": "SrAu5", "structure_type": "space group P6/mmm", "space_group": "P6/mmm (191)", "method": "Plane-wave PAW DFT, on a perfect, fully ordered crystal. r²SCAN, PBEsol and RPBE each relaxed it at 0 K within its space group, and searched its primitive cell for a lower electronic or magnetic state. Each keeps its own lattice. The main method is r²SCAN, whose lattice and moments any further method takes, with no such search. Spin–orbit coupling is left out unless it's named. The linearised Boltzmann equation was solved with harmonic phonons and their couplings from density-functional perturbation theory. It leaves out thermal expansion, anharmonicity, defects, and scattering by other electrons or by spins. A mean resistivity is that of the mean conductivity. A mean free path is the Fermi surface's ρλ over the resistivity, unless it's weighted by the current.", "lab_check": "This method missed its lab check. At room temperature the main method differed from the measured phonon-limited resistivities of 10 compounds by a factor of 1.6 on average (7 too low). Studies of one compound can differ by 70%. It differed from 16 less certain values, most of which include defects' resistance, by a factor of 1.9 on average (15 too low).", "conventional_cell_by_method": {"r²SCAN": {"a_A": 5.6658, "c_A": 4.6032}, "PBEsol": {"a_A": 5.6053, "c_A": 4.5656}, "RPBE": {"a_A": 5.7864, "c_A": 4.691}}, "primitive_cell_in_r²SCAN": {"vectors_A": [[5.6658, 0.0, 0.0], [-2.8329, 4.9067, 0.0], [0.0, 0.0, 4.6032]], "fractional_sites": [["Sr", 0.0, 0.0, 0.0], ["Au", 0.3333, 0.6667, 0.0], ["Au", 0.6667, 0.3333, 0.0], ["Au", 0.5, 0.0, 0.5], ["Au", 0.0, 0.5, 0.5], ["Au", 0.5, 0.5, 0.5]]}, "by_method": {"r²SCAN": {"resistivity_uohm_cm": {"295 K": {"along a": 23.2, "along c": 8.35, "mean": 14.6}, "373 K": {"along a": 29.2, "along c": 10.5, "mean": 18.3}, "673 K": {"along a": 52.0, "along c": 18.9, "mean": 32.8}}, "at_295_K": {"mean_free_path_nm": {"along a": 7.36, "along c": 10.3}, "current_weighted_mean_free_path_nm": {"along a": 8.4, "along c": 10.6}}, "on_the_0_K_Fermi_surface": {"electron_phonon_coupling": 0.496, "transport_coupling": {"along a": 0.534, "along c": 0.468}, "log_mean_phonon_meV": 5.95, "squared_plasma_energy_eV2": {"along a": 25.8, "along c": 64.8}}}, "PBEsol": {"resistivity_uohm_cm": {"295 K": {"along a": 18.6, "along c": 6.8, "mean": 11.8}, "373 K": {"along a": 23.6, "along c": 8.68, "mean": 15.0}, "673 K": {"along a": 42.6, "along c": 16.1, "mean": 27.5}}, "at_295_K": {"mean_free_path_nm": {"along a": 10.6, "along c": 12.9}, "current_weighted_mean_free_path_nm": {"along a": 12.0, "along c": 13.4}}, "on_the_0_K_Fermi_surface": {"electron_phonon_coupling": 0.335, "transport_coupling": {"along a": 0.34, "along c": 0.328}, "log_mean_phonon_meV": 6.89, "squared_plasma_energy_eV2": {"along a": 21.6, "along c": 57.7}}}, "RPBE": {"resistivity_uohm_cm": {"295 K": {"along a": 22.9, "along c": 9.33, "mean": 15.4}, "373 K": {"along a": 29.3, "along c": 11.8, "mean": 19.6}, "673 K": {"along a": 54.1, "along c": 21.1, "mean": 35.5}}, "at_295_K": {"mean_free_path_nm": {"along a": 7.11, "along c": 9.61}, "current_weighted_mean_free_path_nm": {"along a": 7.93, "along c": 9.81}}, "on_the_0_K_Fermi_surface": {"electron_phonon_coupling": 0.511, "transport_coupling": {"along a": 0.531, "along c": 0.472}, "log_mean_phonon_meV": 5.56, "squared_plasma_energy_eV2": {"along a": 27.4, "along c": 59.1}}}, "r²SCAN with spin–orbit coupling": {"resistivity_uohm_cm": {"295 K": {"along a": 29.9, "along c": 10.8, "mean": 18.8}, "373 K": {"along a": 37.5, "along c": 13.7, "mean": 23.8}, "673 K": {"along a": 66.0, "along c": 24.9, "mean": 42.5}}, "at_295_K": {"mean_free_path_nm": {"along a": 6.56, "along c": 8.75}, "current_weighted_mean_free_path_nm": {"along a": 7.54, "along c": 9.32}}, "on_the_0_K_Fermi_surface": {"electron_phonon_coupling": 0.499, "transport_coupling": {"along a": 0.521, "along c": 0.485}, "log_mean_phonon_meV": 6.27, "squared_plasma_energy_eV2": {"along a": 19.3, "along c": 52.0}}}}, "mean_resistivity_at_295_K": {"range_across_methods_as_percent_of_their_mean": 46.0, "over_copper's_in_the_same_functional": {"r²SCAN": 8.78, "PBEsol": 7.27, "RPBE": 8.27, "r²SCAN with spin–orbit coupling": 11.3}}, "convergence_in_r²SCAN_at_295_K": {"meshes": {"electrons": [12, 12, 12], "phonons": [3, 3, 3], "scattering": [12, 12, 12]}, "compared_with": {"electrons": [20, 20, 20], "phonons": [5, 5, 5], "scattering": [18, 18, 18]}, "largest_change_of_the_resistivity_along_an_axis_percent": 0.8}, "run_times": ["r²SCAN relaxation of the crystal, with a search for lower electronic states, in the DFT code (6 atoms): 44 s on 32 vCPUs (Intel Xeon).", "PBEsol relaxation of the crystal, with a search for lower electronic states, in the DFT code (6 atoms): 61 s on 32 vCPUs (Intel Xeon).", "RPBE relaxation of the crystal, with a search for lower electronic states, in the DFT code (6 atoms): 57 s on 32 vCPUs (Intel Xeon).", "r²SCAN phonons and phonon-limited resistivity, in the DFT code, 2 runs (6 atoms): 2,024 to 4,210 s each on 32 vCPUs (Intel Xeon).", "PBEsol phonons and phonon-limited resistivity, in the DFT code, 2 runs (6 atoms): 101 to 140 s each on one H100.", "RPBE phonons and phonon-limited resistivity, in the DFT code, 2 runs (6 atoms): 108 to 123 s each on one H100.", "r²SCAN with spin–orbit coupling phonons and phonon-limited resistivity, in the DFT code, 2 runs (6 atoms): 346 to 473 s each on one H100.", "r²SCAN with spin–orbit coupling phonons and phonon-limited resistivity, in the DFT code, in which at least one calculation stopped for want of memory: 16,443 s on 32 vCPUs (Intel Xeon).", "r²SCAN phonons and phonon-limited resistivity, in the DFT code (6 atoms): 310 s on one H100."]}